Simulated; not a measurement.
{"series": "H that leaves one passivated site, to end in a back bond (at H122, a dangling bond on Si, backed by two Si and one O) in a stack of HfO₂ on Si(001), by the charge", "what_changes": "the charge", "about": "These values are gathered from the members' own records, and the series may have further members that aren't given here. A pair of members is compared in the methods that have both. The methods disagree on it if two put it in opposite orders, each by more than any stated margin, and it's otherwise too close to tell if one is within that margin. Signs are counted likewise. A percentage is null where the mean size is within the margin. Agreement between methods doesn't show that they're right.", "quantities": [{"quantity": "the barrier from the start, in eV", "methods_and_checks": [{"for": ["−1"], "about": "Plane-wave PAW DFT, with waves that fade out about a cutoff of 510 eV and end at 561, the one k-point (¼, ¼, ¼) and 0.01 eV of Gaussian smearing. A learned potential proposed each route, and r²SCAN and HSE06 each relaxed its ends and its elastic band, unless a member's note says otherwise. The other hybrids are single points on HSE06's path, and the other functionals on r²SCAN's. Each member has its own lowest route, so the partner atoms can differ, as well as what the series changes. A route has a start and an end. Each is this route's own local minimum, with the reactants or the products side by side, and their lowest form can lie well under it. Against 10 measured activation energies of H₂'s reaction with dangling bonds and of the H's loss, with zero-point terms, HSE06 was 0.35 eV off on average (16% of their size). That missed our marks, but beat predicting no change between like cases. The others' mean misses were: HISS 0.36 eV (17%), r²SCAN 0.39 eV (18%). At the Si and Ge of a channel, its barriers counted from H₂ in the gas were on average 0.33 eV too low (21%), and its energies to free an H atom 0.48 eV too high (18%). Some of the measured barriers count from H₂ dissolved in the oxide, which could move that first error by 0.1 eV (6%) either way. Those are all in Si, SiGe, SiC or SiO₂, and no other material's, passivant's or step's energy was checked. For HfO₂ on Si(001), the HSE06 barrier for holes from Si into amorphous HfO₂, as a mean over its interfaces, is 0.20 eV (8%) under the median of 6 laboratories' measurements, which span 0.6 eV. For HfO₂ on Si(001), the HSE06 barrier for electrons from the valence edge of Si into amorphous HfO₂, as a mean over its interfaces, is 0.07 eV (2%) under one laboratory's measurement. "}, {"for": ["no added charge"], "about": "Plane-wave PAW DFT, with waves that fade out about a cutoff of 510 eV and end at 561, the one k-point (¼, ¼, ¼) and 0.01 eV of Gaussian smearing. A learned potential proposed each route, and r²SCAN and HSE06 each relaxed its ends and its elastic band, unless a member's note says otherwise. The other hybrids are single points on HSE06's path, and the other functionals on r²SCAN's. Each member has its own lowest route, so the partner atoms can differ, as well as what the series changes. A route has a start and an end. Each is this route's own local minimum, with the reactants or the products side by side, and their lowest form can lie well under it. Against 10 measured activation energies of H₂'s reaction with dangling bonds and of the H's loss, with zero-point terms, HSE06 was 0.35 eV off on average (16% of their size). That missed our marks, but beat predicting no change between like cases. The others' mean misses were: HISS 0.36 eV (17%), r²SCAN 0.39 eV (18%). At the Si and Ge of a channel, its barriers counted from H₂ in the gas were on average 0.33 eV too low (21%), and its energies to free an H atom 0.48 eV too high (18%). Some of the measured barriers count from H₂ dissolved in the oxide, which could move that first error by 0.1 eV (6%) either way. Those are all in Si, SiGe, SiC or SiO₂, and no other material's, passivant's or step's energy was checked."}], "members": [{"member": "−1", "note": "It breaks Si4–Si12. It forms Si12–H238. The hybrids' values are single points on r²SCAN's path. In HSE06, HISS and r²SCAN throughout the step a carrier stays in the stack's own bands, or on atoms further from the site, so the reacting atoms have another charge than the cell's, and the energies have no correction.", "HSE06": 2.1, "HISS": 2.29, "r²SCAN": 2.01}, {"member": "no added charge", "note": "It breaks Si4–Si12 and O123–Hf211. It forms Si12–H238. The two paths differ in whether O123–Hf211 changes, so some of the functionals' spread may come from that.", "HSE06": 2.09, "HISS": 2.29, "r²SCAN": 2.01, "RPBE": 1.88}], "agreement": {"margin": 0.05, "all methods": {"on_each_member's_sign": {"agree": 2, "disagree": 0}, "on_each_pair's_order": {"agree": 0, "disagree": 0, "too_close_to_tell": 1}}, "HISS against HSE06": {"on_each_member's_sign": {"agree": 2, "disagree": 0}, "on_each_pair's_order": {"agree": 0, "disagree": 0, "too_close_to_tell": 1}, "mean_difference": 0.195, "mean_absolute_difference_as_percent_of_the_mean_size": 9.3, "mean_absolute_difference_in_changes_between_members_as_percent_of_their_mean_size": null}, "r²SCAN against HSE06": {"on_each_member's_sign": {"agree": 2, "disagree": 0}, "on_each_pair's_order": {"agree": 0, "disagree": 0, "too_close_to_tell": 1}, "mean_difference": -0.085, "mean_absolute_difference_as_percent_of_the_mean_size": 4.1, "mean_absolute_difference_in_changes_between_members_as_percent_of_their_mean_size": null}}}, {"quantity": "the reverse barrier, in eV", "methods_and_checks": [{"for": ["−1"], "about": "Plane-wave PAW DFT, with waves that fade out about a cutoff of 510 eV and end at 561, the one k-point (¼, ¼, ¼) and 0.01 eV of Gaussian smearing. A learned potential proposed each route, and r²SCAN and HSE06 each relaxed its ends and its elastic band, unless a member's note says otherwise. The other hybrids are single points on HSE06's path, and the other functionals on r²SCAN's. Each member has its own lowest route, so the partner atoms can differ, as well as what the series changes. A route has a start and an end. Each is this route's own local minimum, with the reactants or the products side by side, and their lowest form can lie well under it. Against 10 measured activation energies of H₂'s reaction with dangling bonds and of the H's loss, with zero-point terms, HSE06 was 0.35 eV off on average (16% of their size). That missed our marks, but beat predicting no change between like cases. The others' mean misses were: HISS 0.36 eV (17%), r²SCAN 0.39 eV (18%). At the Si and Ge of a channel, its barriers counted from H₂ in the gas were on average 0.33 eV too low (21%), and its energies to free an H atom 0.48 eV too high (18%). Some of the measured barriers count from H₂ dissolved in the oxide, which could move that first error by 0.1 eV (6%) either way. Those are all in Si, SiGe, SiC or SiO₂, and no other material's, passivant's or step's energy was checked. For HfO₂ on Si(001), the HSE06 barrier for holes from Si into amorphous HfO₂, as a mean over its interfaces, is 0.20 eV (8%) under the median of 6 laboratories' measurements, which span 0.6 eV. For HfO₂ on Si(001), the HSE06 barrier for electrons from the valence edge of Si into amorphous HfO₂, as a mean over its interfaces, is 0.07 eV (2%) under one laboratory's measurement. "}, {"for": ["no added charge"], "about": "Plane-wave PAW DFT, with waves that fade out about a cutoff of 510 eV and end at 561, the one k-point (¼, ¼, ¼) and 0.01 eV of Gaussian smearing. A learned potential proposed each route, and r²SCAN and HSE06 each relaxed its ends and its elastic band, unless a member's note says otherwise. The other hybrids are single points on HSE06's path, and the other functionals on r²SCAN's. Each member has its own lowest route, so the partner atoms can differ, as well as what the series changes. A route has a start and an end. Each is this route's own local minimum, with the reactants or the products side by side, and their lowest form can lie well under it. Against 10 measured activation energies of H₂'s reaction with dangling bonds and of the H's loss, with zero-point terms, HSE06 was 0.35 eV off on average (16% of their size). That missed our marks, but beat predicting no change between like cases. The others' mean misses were: HISS 0.36 eV (17%), r²SCAN 0.39 eV (18%). At the Si and Ge of a channel, its barriers counted from H₂ in the gas were on average 0.33 eV too low (21%), and its energies to free an H atom 0.48 eV too high (18%). Some of the measured barriers count from H₂ dissolved in the oxide, which could move that first error by 0.1 eV (6%) either way. Those are all in Si, SiGe, SiC or SiO₂, and no other material's, passivant's or step's energy was checked."}], "members": [{"member": "−1", "note": "It breaks Si4–Si12. It forms Si12–H238. The hybrids' values are single points on r²SCAN's path. In HSE06, HISS and r²SCAN throughout the step a carrier stays in the stack's own bands, or on atoms further from the site, so the reacting atoms have another charge than the cell's, and the energies have no correction.", "HSE06": 0.11, "HISS": 0.17, "r²SCAN": 0.08}, {"member": "no added charge", "note": "It breaks Si4–Si12 and O123–Hf211. It forms Si12–H238. The two paths differ in whether O123–Hf211 changes, so some of the functionals' spread may come from that.", "HSE06": 0.11, "HISS": 0.18, "r²SCAN": 0.07, "RPBE": 0.04}], "agreement": {"margin": 0.05, "all methods": {"on_each_member's_sign": {"agree": 1, "disagree": 0, "too_close_to_tell": 1}, "on_each_pair's_order": {"agree": 0, "disagree": 0, "too_close_to_tell": 1}}, "HISS against HSE06": {"on_each_member's_sign": {"agree": 2, "disagree": 0}, "on_each_pair's_order": {"agree": 0, "disagree": 0, "too_close_to_tell": 1}, "mean_difference": 0.065, "mean_absolute_difference_as_percent_of_the_mean_size": 59.1, "mean_absolute_difference_in_changes_between_members_as_percent_of_their_mean_size": null}, "r²SCAN against HSE06": {"on_each_member's_sign": {"agree": 2, "disagree": 0}, "on_each_pair's_order": {"agree": 0, "disagree": 0, "too_close_to_tell": 1}, "mean_difference": -0.035, "mean_absolute_difference_as_percent_of_the_mean_size": 31.8, "mean_absolute_difference_in_changes_between_members_as_percent_of_their_mean_size": null}}}, {"quantity": "the reaction energy, in eV", "methods_and_checks": [{"for": ["−1"], "about": "Plane-wave PAW DFT, with waves that fade out about a cutoff of 510 eV and end at 561, the one k-point (¼, ¼, ¼) and 0.01 eV of Gaussian smearing. A learned potential proposed each route, and r²SCAN and HSE06 each relaxed its ends and its elastic band, unless a member's note says otherwise. The other hybrids are single points on HSE06's path, and the other functionals on r²SCAN's. Each member has its own lowest route, so the partner atoms can differ, as well as what the series changes. A route has a start and an end. Each is this route's own local minimum, with the reactants or the products side by side, and their lowest form can lie well under it. Against 10 measured activation energies of H₂'s reaction with dangling bonds and of the H's loss, with zero-point terms, HSE06 was 0.35 eV off on average (16% of their size). That missed our marks, but beat predicting no change between like cases. The others' mean misses were: HISS 0.36 eV (17%), r²SCAN 0.39 eV (18%). At the Si and Ge of a channel, its barriers counted from H₂ in the gas were on average 0.33 eV too low (21%), and its energies to free an H atom 0.48 eV too high (18%). Some of the measured barriers count from H₂ dissolved in the oxide, which could move that first error by 0.1 eV (6%) either way. Those are all in Si, SiGe, SiC or SiO₂, and no other material's, passivant's or step's energy was checked. For HfO₂ on Si(001), the HSE06 barrier for holes from Si into amorphous HfO₂, as a mean over its interfaces, is 0.20 eV (8%) under the median of 6 laboratories' measurements, which span 0.6 eV. For HfO₂ on Si(001), the HSE06 barrier for electrons from the valence edge of Si into amorphous HfO₂, as a mean over its interfaces, is 0.07 eV (2%) under one laboratory's measurement. "}, {"for": ["no added charge"], "about": "Plane-wave PAW DFT, with waves that fade out about a cutoff of 510 eV and end at 561, the one k-point (¼, ¼, ¼) and 0.01 eV of Gaussian smearing. A learned potential proposed each route, and r²SCAN and HSE06 each relaxed its ends and its elastic band, unless a member's note says otherwise. The other hybrids are single points on HSE06's path, and the other functionals on r²SCAN's. Each member has its own lowest route, so the partner atoms can differ, as well as what the series changes. A route has a start and an end. Each is this route's own local minimum, with the reactants or the products side by side, and their lowest form can lie well under it. Against 10 measured activation energies of H₂'s reaction with dangling bonds and of the H's loss, with zero-point terms, HSE06 was 0.35 eV off on average (16% of their size). That missed our marks, but beat predicting no change between like cases. The others' mean misses were: HISS 0.36 eV (17%), r²SCAN 0.39 eV (18%). At the Si and Ge of a channel, its barriers counted from H₂ in the gas were on average 0.33 eV too low (21%), and its energies to free an H atom 0.48 eV too high (18%). Some of the measured barriers count from H₂ dissolved in the oxide, which could move that first error by 0.1 eV (6%) either way. Those are all in Si, SiGe, SiC or SiO₂, and no other material's, passivant's or step's energy was checked."}], "members": [{"member": "−1", "note": "It breaks Si4–Si12. It forms Si12–H238. The hybrids' values are single points on r²SCAN's path. In HSE06, HISS and r²SCAN throughout the step a carrier stays in the stack's own bands, or on atoms further from the site, so the reacting atoms have another charge than the cell's, and the energies have no correction.", "HSE06": 1.98, "HISS": 2.13, "r²SCAN": 1.93}, {"member": "no added charge", "note": "It breaks Si4–Si12 and O123–Hf211. It forms Si12–H238. The two paths differ in whether O123–Hf211 changes, so some of the functionals' spread may come from that.", "HSE06": 1.98, "HISS": 2.11, "r²SCAN": 1.94, "RPBE": 1.85}], "agreement": {"margin": 0.05, "all methods": {"on_each_member's_sign": {"agree": 2, "disagree": 0}, "on_each_pair's_order": {"agree": 0, "disagree": 0, "too_close_to_tell": 1}}, "HISS against HSE06": {"on_each_member's_sign": {"agree": 2, "disagree": 0}, "on_each_pair's_order": {"agree": 0, "disagree": 0, "too_close_to_tell": 1}, "mean_difference": 0.14, "mean_absolute_difference_as_percent_of_the_mean_size": 7.1, "mean_absolute_difference_in_changes_between_members_as_percent_of_their_mean_size": null}, "r²SCAN against HSE06": {"on_each_member's_sign": {"agree": 2, "disagree": 0}, "on_each_pair's_order": {"agree": 0, "disagree": 0, "too_close_to_tell": 1}, "mean_difference": -0.045, "mean_absolute_difference_as_percent_of_the_mean_size": 2.3, "mean_absolute_difference_in_changes_between_members_as_percent_of_their_mean_size": null}}}]}